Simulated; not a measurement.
{"formula": "C24H20N2O6", "space_group": "P-1", "property": "Bader charges", "method": {"name": "r²SCAN+rVV10, with Bader's analysis of the density", "program": "our DFT code", "known_error": "In our tests on over 100 crystals, our DFT code's and VASP's mean charges of an element differed by 0.01 e in the median, and by about 0.3 e at most, in perchlorates, where our DFT code's match a calculation with all the electrons."}, "notes": ["Sites are numbered by element in the order of the structure's list, and are given only where an element's atoms differ by 0.05 e or more.", "A Bader charge is not an oxidation state: in a salt it's usually smaller, and in an alloy it also counts how the atoms share the space.", "Our own script averages the atoms' charges, and gives any maximum of the density on a bond between two like atoms of a non-metal or metalloid to those atoms.", "The remaining notes are on the crystal's structure and ground state.", "In a crystal of molecules, the gap in r²SCAN+rVV10 was typically 35 to 45% narrower than by G₀W₀ in our tests."], "values": {"mean_charges_e": {"C": 0.26, "H": 0.19, "O": -1.24, "N": -1.34}, "charges_of_unlike_sites_e": {"C1": -0.01, "C2": 0.58, "C3": 0.0, "C4": -0.03, "C5": -0.03, "C6": -0.01, "C7": -0.01, "C8": 1.63, "C9": -0.02, "C10": -0.04, "C11": 0.53, "C12": 0.55, "H1": 0.08, "H2": 0.11, "H3": 0.09, "H4": 0.64, "H5": 0.06, "H6": 0.63, "H7": 0.08, "H8": 0.12, "H9": 0.07, "H10": 0.03}, "mean_basin_volumes_Å3": {"C": 9.9, "H": 5.2, "O": 16.6, "N": 14.7}}, "structure": {"cell": {"a": 7.795, "b": 8.132, "c": 8.283, "alpha": 86.31, "beta": 82.23, "gamma": 65.75}, "sites": [["C", "2i", 0.0122, 0.3046, 0.1116], ["C", "2i", 0.0348, 0.5748, 0.7581], ["C", "2i", 0.0904, 0.9878, 0.4505], ["C", "2i", 0.1181, 0.7633, 0.9197], ["C", "2i", 0.174, 0.8546, 0.3314], ["C", "2i", 0.1849, 0.0973, 0.4709], ["C", "2i", 0.2093, 0.5269, 0.6618], ["C", "2i", 0.1983, 0.2507, 0.0143], ["C", "2i", 0.2918, 0.714, 0.8255], ["C", "2i", 0.3359, 0.5957, 0.6965], ["C", "2i", 0.344, 0.8354, 0.2414], ["C", "2i", 0.3535, 0.0696, 0.3745], ["H", "2i", 0.08, 0.8558, 0.0196], ["H", "2i", 0.1098, 0.7647, 0.3077], ["H", "2i", 0.129, 0.2042, 0.5597], ["H", "2i", 0.1986, 0.4415, 0.1913], ["H", "2i", 0.2408, 0.4378, 0.5599], ["H", "2i", 0.3716, 0.1037, 0.8365], ["H", "2i", 0.3923, 0.7655, 0.8529], ["H", "2i", 0.4139, 0.7331, 0.1486], ["H", "2i", 0.4289, 0.1537, 0.3869], ["H", "2i", 0.4721, 0.5562, 0.6222], ["O", "2i", 0.0858, 0.4941, 0.2761], ["O", "2i", 0.2345, 0.1354, 0.8982], ["O", "2i", 0.3141, 0.3111, 0.0429], ["N", "2i", 0.4335, 0.9404, 0.2625]], "relaxed_in": "r²SCAN+rVV10", "starting_structure": "a measured one from the Crystallography Open Database"}, "ground_state": {"method": "r²SCAN+rVV10", "program": "our DFT code", "energy_above_hull_meV_per_atom": 188, "magnetic_order": "none"}, "notes_on_the_results": {"notes": ["The remaining notes are on the crystal's structure and ground state.", "Its volume ends 6% smaller than in the measured structure from which it began. The calculation leaves out thermal and zero-point expansion."]}, "run_times": {"this_property": ["Our DFT code, r²SCAN+rVV10 single point with Bader charges (52 atoms, 96 k-points): 37 s on 16 vCPUs (AMD EPYC)."]}}